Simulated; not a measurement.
{"formula": "Cs2Sc2US6", "space_group": "C2/m", "property": "band gap", "method": {"name": "HSE06, without phonons or spin–orbit coupling", "program": "dft", "known_error": "We have no test on such magnets, and in our tests on four magnetic dioxides of actinides HSE06 missed the measured gap by 0.3 eV on average."}, "notes": ["The least direct gap is taken within one spin.", "Spin–orbit coupling, which is left out, splits a partly filled f shell, and may change this gap markedly.", "Coordinates of k are in the reciprocal axes of the conventional cell.", "The remaining notes are on the crystal's structure and ground state.", "A partly filled 5f shell has several states in r²SCAN, and a calculation can end in one that is up to 0.1 eV per atom above the lowest, with another gap and another ranking of the magnetic orders.", "The ground state's moments on uranium are the spins alone, without the orbital moments that spin–orbit coupling brings. The real moments on uranium, and their order, may be quite different, or they may vanish.", "r²SCAN puts the filled 5f levels of uranium too high and the empty ones too low, so the real gap may be much wider than r²SCAN's.", "r²SCAN+rVV10 can choose the wrong magnetic order, or give one to a crystal that really has none."], "caution": "The crystal's structure or ground state is in some doubt; see the notes after the results.", "structure": {"cell": {"a": 6.666, "b": 11.654, "c": 8.438, "beta": 105.36}, "sites": [["Cs", "4g", 0, 0.1659, 0], ["Sc", "4h", 0, 0.3328, 0.5], ["U", "2c", 0, 0, 0.5], ["S", "4i", 0.2866, 0, 0.3257], ["S", "8j", 0.2295, 0.1723, 0.6737]], "relaxed_in": "r²SCAN+rVV10", "starting_structure": "a calculated one from the Alexandria database"}, "values": {"band_gap_eV": 2.48, "gap_type": "indirect", "valence_top_at": "Γ", "conduction_bottom_at": "zone-boundary point k = (0.5, 0.5, −0.5)", "least_direct_gap_eV": 2.57, "least_direct_gap_at": "zone-boundary point k = (0.5, 0.5, −0.5)", "band_gap_with_spin_orbit_eV": null}, "ground_state": {"method": "r²SCAN+rVV10", "program": "dft", "energy_above_hull_meV_per_atom": 0, "band_gap_eV": 0.76, "band_gap_with_spin_orbit_eV": 0.68, "magnetic_order": "ferromagnetic", "kind_of_order_is_decided_in_this_method": false}, "notes_on_the_results": {"notes": ["Both edges belong to the majority spin.", "HSE06 with spin–orbit coupling isn't set up here for magnets. The change that the coupling makes in r²SCAN+rVV10 would leave a gap of 2.40 eV, but what it does to this partly filled shell there needn't hold in HSE06.", "The remaining notes are on the crystal's structure and ground state.", "The magnetic order is undecided, since the lowest states are too close to rank with confidence.", "A distortion to a lower symmetry strains the crystal by up to 0.4% and shifts atoms by up to 0.01 Å, which is averaged out in the structure that is given."]}, "run_times": {"this_property": ["HSE06 single point with band energies, with its SCF unconverged, 2 runs (11 atoms, 24 k-points, bands at 6 k-points, spin-polarised): 38 s to 1.9 min each on 16 vCPUs.", "PBEsol+U single point, 2 runs (11 atoms, 12 k-points, spin-polarised): 17 s to 2.2 min each on 4 vCPUs (Intel Xeon).", "PBEsol+U search for the lowest filling of the orbitals (11 atoms, 12 k-points, spin-polarised, light settings): 94 s on 4 vCPUs (Intel Xeon).", "HSE06 single point with band energies (11 atoms, 24 k-points, bands at 6 k-points, spin-polarised): 7.8 min on 16 vCPUs (AMD EPYC).", "Together these used 3.0 vCPU-hours."]}}